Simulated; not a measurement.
{"formula": "Cu2Si2As3P", "space_group": "C2", "property": "optical response and colour of a metal", "method": {"name": "r²SCAN", "program": "dft", "known_error": "In our tests on 21 metals, its reflectance near 633 nm missed the measured one by 4 percentage points in the median, but by 19 to 28 in copper, TiN and AuAl₂, and in an earlier test by 38 in VN."}, "notes": ["The spectrum is that of independent particles, without local fields or spin–orbit coupling. The free electrons' damping isn't calculated, but taken as 0.1 eV. The transitions between bands are smeared by 0.1 eV, and their lifetimes, which would smooth peaks and dips, are left out.", "A reflectance is a flat surface's at normal incidence, and the colour is that of its mirror reflection in daylight. They and ε are means over polarisations. The film is free-standing and has that mean ε, and the sunlight is AM1.5G. The sphere is far smaller than the wavelength, and a value for a range is a mean over photon energy. The dip is the lowest clear local minimum from 390 to 750 nm, and its place is only rough.", "r²SCAN puts the filled d bands of Cu too high, so any transitions from them begin too low, in a true metal by some tenths of an eV.", "The lowest plasmon is taken as the first energy at which ε₁ rises through zero with an ε₂ under 2, or under 5 if that zero is sharp. The strongest peak of energy loss can lie far higher. Over 8 eV ε₁ often grazes zero, so the plasmon can be many eV wide, and another zero could have counted. Its energy hasn't been tested against measurement."], "values": {"unscreened_plasma_energy_of_free_electrons_eV": 3.61, "least_unscreened_plasma_energy_over_polarisations_eV": 3.55, "polarisation_of_plasmon_and_onset": "none, as they are those of the mean ε", "lowest_plasmon_eV": 17.47, "interband_onset_eV": null, "reflectance_percent": {"450 nm": 32, "550 nm": 17, "633 nm": 22, "650 nm": 28}, "permittivity_at_633_nm": {"ε1": 0.65, "ε2": 3.1}, "dip_in_reflectance": {"wavelength_nm": 580, "reflectance_percent": 13}, "interband_ε2": {"0.5 eV": 48, "0.75 eV": 21, "1 eV": 12, "1.25 eV": 8.7, "1.5 eV": 9.3, "2 eV": 2.6, "3 eV": 7.7, "5 eV": 9.8}, "colour_CIELAB": {"L*": 50, "a*": 6, "b*": -21, "C*": 22}, "sunlight_absorbed_by_an_opaque_piece_percent": 55, "daylight_through_a_10_nm_film_percent": 75, "width_of_hyperbolic_range_eV": 0.0, "absorption_of_a_small_sphere_in_water_um2_per_um3": {"400 to 700 nm": 12, "700 to 1350 nm": 15}, "mean_interband_ε2_from_800_to_2500_nm": 16}, "structure": {"cell": {"a": 11.76, "b": 5.566, "c": 5.33, "beta": 115.96}, "sites": [["Cu", "4c", 0.1161, 0, 0.8551], ["Si", "4c", 0.1247, 0.518, 0.3803], ["As", "2a", 0, 0.2647, 0], ["As", "4c", 0.2493, 0.2653, 0.7608], ["P", "2b", 0, 0.7556, 0.5]], "relaxed_in": "r²SCAN", "starting_structure": "a calculated one from the Open Quantum Materials Database"}, "ground_state": {"method": "r²SCAN", "program": "dft", "energy_above_hull_meV_per_atom": 51, "magnetic_order": "none"}, "notes_on_the_results": {"notes": ["The free electrons' plasma energy is 3.61 eV (3.7 at 51° from c, 3.6 along b and 3.6 at 25° from a). The mean ε₁ first rises through zero at 1.91 eV, but with an ε₂ of 3.5 that is too damped to count as a plasmon. With such a loss a zero counts only if its width is under a fifth of its energy, and this one's width is 0.49 eV. The lowest zero that is sharp, or has little loss, is the plasmon at 17.47 eV.", "Up to 8 eV, the mean ε₂ of the transitions between bands has a local peak of 17 at 3.7 eV. It is already over 1 at 0.3 eV, the lowest energy that is looked at, so no onset is given. A clear window, in which it stays under 1 just above the plasmon, is looked for only where the plasmon lies under 5 eV.", "At 633 nm, by axis, ε is −1.1 + 3.6i at 9° from c, 1.1 + 2.2i nearly perpendicular to the bc plane and 2.0 + 3.5i along b. Depending on the polarisation, the reflectance runs from 13 to 35%, a contrast of 22 points.", "Between 0.5 and 5 eV, a small sphere of it in water absorbs with its most prominent peak at 1.82 eV, where its cross-section for each volume is 32 μm² per μm³ and ε is −1.1 + 3.2i for the polarisation that absorbs most. By 5 eV that cross-section has risen further, to 46. The sphere's plasmon needs ε₁ near −3.5 and a small ε₂.", "From 5.12 eV to 5.96 eV, ε₁ is negative for one polarisation and positive for another, and that is the widest of several such stretches. But to count as hyperbolic it has to be larger in size than ε₂ in both, and no such range is 0.05 eV wide. Within that stretch it comes nearest at 5.63 eV, where ε is −0.74 + 8.3i along b and 0.77 + 8.7i nearly perpendicular to the bc plane."]}, "run_times": {"this_property": ["r²SCAN single point with independent-particle optics (8 atoms, 384 k-points, 95 bands, k·p interpolation between the k-points): 2.3 min on 4 vCPUs (AMD EPYC)."]}}